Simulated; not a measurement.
{"formula": "(NH4)2SnCl6", "space_group": "Fm-3m", "property": "band gap under pressure", "method": {"name": "r²SCAN+rVV10, from cells of slightly less and more volume with the shape and atoms relaxed, at 0 K", "program": "dft", "known_error": "In our tests of r²SCAN on nine mostly stiff crystals without moments, the gap's dE/d ln V was on average 1.0 eV from the measured one and its dE/dP 7 meV per GPa, though a soft crystal's error per GPa can be many times that."}, "notes": ["Its molecules, chains or layers are only weakly bound to one another, so the modulus, and any slope per GPa, is rough.", "The slopes leave out spin–orbit coupling, which can change them.", "The remaining notes are on the crystal's structure and ground state.", "In a crystal of molecules, the gap in r²SCAN+rVV10 was typically 35 to 45% narrower than by G₀W₀ in our tests."], "values": {"gap_slope_with_pressure_meV_per_GPa": -109, "gap_slope_with_log_volume_eV": 1.85, "least_direct_gap_slope_with_log_volume_eV": 1.85, "hydrostatic_bulk_modulus_GPa": 17.0}, "measured": ["Measured: bulk modulus 13.6 GPa (single crystal, 292 K, from single-crystal elastic constants)."], "structure": {"cell": {"a": 10.051}, "sites": [["N", "8c", 0.25, 0.25, 0.25], ["H", "32f", 0.1912, 0.1912, 0.1912], ["Sn", "4a", 0, 0, 0], ["Cl", "24e", 0.2428, 0, 0]], "relaxed_in": "r²SCAN+rVV10", "starting_structure": "a calculated one from the Materials Project"}, "ground_state": {"method": "r²SCAN+rVV10", "program": "dft", "energy_above_hull_meV_per_atom": 15, "band_gap_eV": 3.0, "band_gap_with_spin_orbit_eV": 2.98, "magnetic_order": "none"}, "notes_on_the_results": {"notes": ["With 2% less and more volume (steps of 0.02 in ln V), and the shape and atoms relaxed, the pressure changes by +0.36 and −0.32 GPa, which is a bulk modulus of 17.0 GPa.", "The r²SCAN+rVV10 gap changes by −37 meV when squeezed and by +37 meV when stretched, so dE/d ln V is 1.85 eV and dE/dP is −108.7 meV per GPa.", "The gap stays direct, so the least direct gap has nearly the same slope.", "The remaining notes are on the crystal's structure and ground state.", "The crystal lies 15 meV per atom above another structure of this formula, a measured one (COD 9013381) in space group Fm-3m too but with its atoms arranged differently."]}, "run_times": {"this_property": ["r²SCAN+rVV10 relaxation in a fixed cell, 3 runs (17 atoms, 6×6×6 k-mesh): from 4 s (1 step) to 8 s (4 steps) on 16 vCPUs, summing to 18 s.", "r²SCAN+rVV10 single point with band energies, 3 runs (17 atoms, 4×4×4 k-mesh, bands at 8 k-points): 10 to 11 s each on 4 vCPUs (Intel Xeon), summing to 31 s.", "Together these used 6.9 vCPU-minutes."]}}